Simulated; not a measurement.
{"formula": "Ba4TiSb4", "space_group": "P4_2/nmc", "property": "point defect", "of": {"defect": "Nb on Ti's site"}, "method": {"name": "DD-RSH-CAM supercell at one k-point, with the atoms held where r²SCAN+rVV10 left them after a search in PBEsol, and corrected for its size", "program": "VASP 6.6.1, with our DFT code for the band gap and the permittivities, and pydefect 0.10.1 for the correction", "known_error": "Seventeen donors' levels were 0.19 eV from measured ones on average, but the six deeper than 0.1 eV were 0.4 off and the worst 1.7."}, "notes": ["Charges from +1 to −1 were calculated, in a supercell of 54 atoms whose images lie 10.0 Å apart. There, at one mean-value k-point, away from Γ, VASP relaxed nine defect structures with PBEsol, and then, with r²SCAN+rVV10, the best at each charge that the defect held. A relaxation stops, often at its first step in the second functional, once it is predicted to gain under 4 meV more in the first or 8 meV in the second, and that gain is counted. One that runs out of steps may have up to 50 meV left. The size correction (after Kumagai and Oba) uses a static permittivity of 16.5 to 17.0 by axis.", "The exact exchange is cut off at 8.0 Å, the radius of a sphere of the supercell's volume, but the nearest images lie only 10.0 Å apart. A bond's or an ion's electrons spread over an Å or two, so they partly exchange with their own copies, which lowers the valence band, and can put a level in DD-RSH-CAM too high in the gap by perhaps 0.2 eV.", "The remaining notes are on the crystal's structure and ground state.", "Without spin–orbit coupling, a narrow gap in r²SCAN+rVV10 of a compound of Sb, Te, Hg or Tl can be too wide as well as too narrow.", "With spin–orbit coupling a gap in r²SCAN+rVV10 is usually too narrow, so it needn't be nearer the real one than the gap without."], "caution": "Some of these results are doubtful; see the notes after them.", "structure": {"origin_choice": 2, "cell": {"a": 9.975, "c": 7.267}, "sites": [["Ba", "8g", 0.25, 0.0228, 0.5653], ["Ti", "2a", 0.75, 0.25, 0.75], ["Sb", "8g", 0.25, 0.5249, 0.0484]], "relaxed_in": "r²SCAN+rVV10", "starting_structure": "a calculated one from the Alexandria database"}, "values": {"stable_charges": null, "transition_levels": null}, "ground_state": {"method": "r²SCAN+rVV10", "program": "our DFT code", "energy_above_hull_meV_per_atom": 17, "magnetic_order": "none"}, "notes_on_the_results": {"notes": ["VASP then ran DD-RSH-CAM on four of the defect's structures and on the perfect cell, with the atoms held. Those are the states that were stable in r²SCAN or might become so, with any other spin that lay lowest in PBEsol but that neither of the two could hold, and the hybrid hasn't tested any other charge. The valence-band top is the perfect cell's highest level, moved by r²SCAN's step from its k-point to the true top, and the gap of 1.2 eV is DD-RSH-CAM's by our DFT code. These values leave out spin–orbit coupling, which narrows the ground state's gap by 0.15 eV. DD-RSH-CAM's share of exact exchange falls from 100% at short range to 11% at long range, which is the inverse of the crystal's electronic permittivity, and is half way between at 0.4 Å. Where a band edge is made of d levels whose shell isn't full, DD-RSH-CAM's gap can be far too wide: by 1 to 3 eV in the monoxides from MnO to NiO (Liu et al., 2020, J. Phys.: Condens. Matter 32, 015502). In our tests it is 0.7 eV too wide in TiO₂, whose shell is empty, and in LiCoO₂, whose cobalt has no moment, it is 6.5 eV where HSE06 gives 4.2.", "Its levels in DD-RSH-CAM aren't settled, since the exact exchange reaches too far for a supercell of this shape.", "Counting from the valence-band top, the study from r²SCAN+rVV10's energies, in HSE06's gap of 1.1 eV, has (+1/0) at 0.88 eV. That puts (+1/0) 0.20 eV below HSE06's conduction-band bottom.", "These further numbers aren't settled. By DD-RSH-CAM's own states, at +1, 0 and −1, (+1/0) lies 0.13 eV below the conduction-band bottom.", "The remaining notes are on the crystal's structure and ground state.", "Another structure of this formula, one built by analogy with a form of Ba₄TiAs₄, in space group P-43n, lies 17 meV per atom below the crystal."]}, "run_times": {"this_property": ["Our DFT code, r²SCAN DFPT permittivity and Born charges with their ground state (18 atoms, 54 k-points, further k-points of its own for the field's response): 1.9 min on 16 vCPUs (Intel Xeon).", "Our DFT code, RPA@r²SCAN dielectric matrix at one q-point with its ground state (18 atoms, 2 k-points, 3,017 empty bands, 100 eV screening cutoff): 2.5 min on 16 vCPUs (AMD EPYC).", "Our DFT code, DD-RSH-CAM single point (18 atoms, 36 k-points): 3.8 min on 32 vCPUs (Intel Xeon).", "Our DFT code, DD-RSH-CAM's screened stand-in single point with band energies (18 atoms, 36 k-points, bands at 5 k-points): 7.2 min on 32 vCPUs (Intel Xeon).", "Our DFT code, r²SCAN single point, 2 runs (18 atoms): 16 s (16 k-points) and 27 s (54 k-points) on 4 vCPUs (AMD EPYC).", "Our DFT code, r²SCAN single point with band energies, 3 runs (18 atoms, 54 k-points): from 12 s (bands at 9 k-points) to 19 s (bands at 38 k-points) on 16 vCPUs (AMD EPYC), summing to 43 s.", "Our DFT code, HSE06 single point with band energies (18 atoms, 36 k-points, bands at 5 k-points): 5.9 min on 32 vCPUs (Intel Xeon).", "Our DFT code, r²SCAN single point with band energies (18 atoms, 36 k-points, bands at 4 k-points): 32 s on 4 vCPUs (Intel Xeon).", "Our DFT code, r²SCAN DFPT Γ-point phonons, permittivity and Born charges with their ground state (18 atoms, 54 k-points, further k-points of its own for the field's response): 1.8 min on 16 vCPUs (AMD EPYC).", "pydefect, finite-size charge corrections, 15 runs: 2 to 5 s each on 4 vCPUs, summing to 40 s.", "Its runs, timed or not, include those on the perfect crystal, and the semilocal search for the defect's structures."]}}